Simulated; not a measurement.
{"formula": "CuAs2O6", "space_group": "C2/c", "property": "electric field gradients and quadrupole couplings", "method": {"name": "r²SCAN+U (U = 3 eV on Cu)", "program": "dft", "known_error": "In our tests on 74 crystals, none a known magnet or with a U, 83 quadrupole couplings lay typically 10% from the measured ones, but small ones can be far off, and in four salts with nearly degenerate d orbitals Fe's Mössbauer splittings were mostly 1.6 to 3 times too large."}, "notes": ["The gradients are for atoms at rest. Vzz is the tensor's principal value of largest size. A coupling is the size of eQVzz/h, for the isotope's tabulated quadrupole moment Q (Stone, IAEA, INDC(NDS)-0833, 2021). A site's number counts its element's sites in the structure's order.", "The gradients are those of the magnetic state, whose order, uneven filling of the orbitals or slight distortion can give a site a gradient or an asymmetry that the structure's symmetry forbids. Where it makes a site's atoms differ, the largest is given. An NQR line leaves out the hyperfine field of that order, which would split it.", "The remaining notes are on the crystal's structure and ground state.", "In our tests on ten oxides and oxychlorides of divalent Cu, the gap in r²SCAN with a U missed measured ones by 0.4 eV on average, and was from 1.0 too narrow to 0.4 too wide.", "r²SCAN+U can choose the wrong magnetic order, or give one to a crystal that really has none."], "caution": "The crystal's structure or ground state is in some doubt; see the notes after the results.", "structure": {"cell": {"a": 10.379, "b": 8.989, "c": 5.271, "beta": 111.04}, "sites": [["Cu", "4e", 0, 0.1021, 0.25], ["As", "8f", 0.2182, 0.4011, 0.2535], ["O", "8f", 0.1105, 0.0798, 0.633], ["O", "8f", 0.1441, 0.4969, 0.4551], ["O", "8f", 0.1558, 0.2323, 0.1981]], "relaxed_in": "r²SCAN+U (U = 3 eV on Cu)", "starting_structure": "a calculated one from the Alexandria database"}, "values": {"sites": {"Cu": {"Vzz_1e21_V_per_m2": 25.5, "asymmetry": 0.13, "Vzz_axis": "towards a neighbouring O", "isotope": "63Cu", "quadrupole_coupling_size_MHz": 136, "highest_NQR_line_MHz": 68.0}, "As": {"Vzz_1e21_V_per_m2": -15.3, "asymmetry": 0.45, "isotope": "75As", "quadrupole_coupling_size_MHz": 115, "highest_NQR_line_MHz": 59.5}, "O1": {"Vzz_1e21_V_per_m2": 14.0, "asymmetry": 0.56, "isotope": "17O", "quadrupole_coupling_size_MHz": 8.67, "highest_NQR_line_MHz": 2.47}, "O2": {"Vzz_1e21_V_per_m2": 15.8, "asymmetry": 0.62, "isotope": "17O", "quadrupole_coupling_size_MHz": 9.75, "highest_NQR_line_MHz": 2.75}, "O3": {"Vzz_1e21_V_per_m2": 15.3, "asymmetry": 0.16, "isotope": "17O", "quadrupole_coupling_size_MHz": 9.46, "highest_NQR_line_MHz": 2.82}}}, "ground_state": {"method": "r²SCAN+U", "program": "dft", "energy_above_hull_meV_per_atom": 30, "magnetic_order": "antiferromagnetic"}, "notes_on_the_results": {"notes": ["By Löwdin's projections, Cu's d orbitals hold 9.19 electrons, and dxy + dx²−y² − (dxz + dyz)/2 − dz² is +0.75, with z along the axis of Vzz. These counts move charge from anions to cations, so they compare only between sites with like neighbours, and to about 0.03 electron. A positive imbalance makes Vzz more positive, but uneven p orbitals, which aren't counted, often outweigh it.", "The remaining notes are on the crystal's structure and ground state.", "The crystal lies 30 meV per atom above another structure of this formula, one from Alexandria in space group C2/m.", "The electrons with a U may settle in several states, and this is the lowest that a search found in this cell."]}, "run_times": {"this_property": ["r²SCAN+U single point with electric field gradients (18 atoms, 175 k-points, spin-polarised): 40 s on 16 vCPUs (AMD EPYC).", "r²SCAN+U single point (18 atoms, 175 k-points, spin-polarised): 51 s on 16 vCPUs (AMD EPYC).", "Together these used 24 vCPU-minutes."]}}